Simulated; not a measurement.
{"formula": "VO(PO4)", "space_group": "P4/n", "property": "point defect", "of": {"defect": "Nd on V's site"}, "method": {"name": "r²SCAN+rVV10 supercell at one k-point, searched from several starting structures in PBEsol, relaxed in VASP, given its energies by single points in our DFT code, corrected for its size, and set against HSE06's band edges, with the 4f electrons of Nd held in the core, as many as Nd³⁺ has", "program": "VASP 6.6.1 for the supercells' structures, with our DFT code for their energies, our DFT code for the band edges and the permittivity, and pydefect 0.10.1 for the correction", "known_error": "This sort of defect wasn't checked systematically, but donors' levels deeper than 0.1 eV were 0.4 eV from measured ones on average, and anion vacancies' 0.6 eV; any level at which the 4f shell of Nd gains or loses an electron is missing, and so is any charge that needs one; formation energies were 0.5 eV off for Schottky and Frenkel pairs, nearly all in halides, and a like calculation of neutral oxygen vacancies was 0.8 eV off. All those tests but the oxygen vacancies' had VASP's energies for the supercells, and not our DFT code's. The cells weren't relaxed again in our DFT code, which would usually change the energies only slightly."}, "notes": ["Charges from +2 to −2 were calculated, in a supercell of 84 atoms whose images lie 9.7 Å apart. There, at one mean-value k-point, away from Γ, VASP relaxed 19 defect structures with PBEsol, and then, with r²SCAN+rVV10, the best at each charge that the defect held. A relaxation stops, often at its first step in the second functional, once it is predicted to gain under 4 meV more in the first or 8 meV in the second, and that gain is counted. One that runs out of steps may have up to 50 meV left. The size correction (after Kumagai and Oba) uses a static permittivity of 3.8 to 18.3 by axis.", "The 4f electrons of Nd are held in the core, so any band edge, level or trapping that they would bring is left out.", "O₂ is taken as no richer than at 1000 K and 1 bar, and all else is at 0 K.", "The remaining notes are on the crystal's structure and ground state.", "The gap in r²SCAN+rVV10 is typically 20 to 30% too narrow, by our tests."], "caution": "Some of these results are doubtful; see the notes after them.", "structure": {"origin_choice": 2, "cell": {"a": 6.16, "c": 4.156}, "sites": [["V", "2c", 0.25, 0.25, 0.1235], ["P", "2a", 0.25, 0.75, 0], ["O", "2c", 0.25, 0.25, 0.7458], ["O", "8g", 0.0486, 0.7272, 0.7845]], "relaxed_in": "r²SCAN+rVV10", "starting_structure": "a calculated one from the Materials Project"}, "values": {"host_band_gap_eV": 3.1, "stable_charges": null, "transition_levels": [{"charges": "+2/0", "above_valence_band_eV": null, "below_conduction_band_eV": null}, {"charges": "0/-1", "above_valence_band_eV": null, "below_conduction_band_eV": null}, {"charges": "-1/-2", "above_valence_band_eV": null, "below_conduction_band_eV": null}], "formation_energy_with_fermi_level_at_valence_band_top_eV": {"+2": 3.57, "+1": 5.07, "0": null, "-1": 7.79, "-2": 9.53}, "formation_energy_with_fermi_level_in_mid_gap_eV": null, "growth_for_these_energies": {"favours_the_defect": "most", "chemical_potentials_from_elements_at_0_K_eV": {"Nd": -9.83, "V": -6.02}, "in_equilibrium_with": ["O₂ gas at 1000 K and 1 bar", "solid NdPO₄ from the Materials Project"]}, "unpaired_electrons_outside_4f_shells": {"+2": 0, "0": 0, "-1": 1, "-2": 0}}, "ground_state": {"method": "r²SCAN+rVV10", "program": "our DFT code", "energy_above_hull_meV_per_atom": 21, "magnetic_order": "none"}, "notes_on_the_results": {"notes": ["Aligned by the mean electrostatic potential, HSE06's valence-band top lies 0.73 eV below r²SCAN+rVV10's, and its conduction-band bottom 0.56 eV above r²SCAN+rVV10's, whose gap is 1.81 eV with the supercell's settings. Unless it is said below, a deep level stays put while those edges move, so its depth changes by that edge's shift.", "The formation energies and levels are from single points in our DFT code with r²SCAN+rVV10, at the same k-point, on the structures that VASP relaxed: the perfect cell's and the defect's at charges of +2, +1, 0, −1 and −2. The elements' energies are our DFT code's too, as the chemical potentials are. The structures, the spins, the orbitals that decide which states count and the relaxation that follows a capture are VASP's. So are r²SCAN's own gap and band edges above. Our DFT code holds the 4f electrons of Nd in the core too, with an f projector that was set by agreement with VASP.", "At a charge of −2, it has 5 O at 2.18 to 2.27 Å, where V had 5 O at 1.57 to 1.88 Å. At a charge of −1, with one unpaired electron and 84% of the atoms' spin on one O, it has 6 O at 2.24 to 2.59 Å, where V had 6 O at 1.57 to 2.59 Å. At a charge of +2, it has 6 O at 2.20 to 2.66 Å, where V had 5 O at 1.57 to 1.88 Å (of which 3 O are now 2.79 to 3.58 Å away), and lies 2.1 Å off the site, and one O atom has moved 1.7 Å off its site, and two O have formed a bond of 1.48 Å.", "At a charge of 0 it or the atoms near it can rearrange, but the best such structure that was found misses being stable by 0.34 eV where it comes nearest: it has 6 O at 2.16 to 2.36 Å, where V had 5 O at 1.57 to 1.88 Å, and lies 0.9 Å off the site, and one O atom has moved 1.0 Å off its site, and two O have formed a bond of 1.51 Å.", "At a charge of +2 the defect can capture an electron from the conduction-band bottom, which frees 1.61 eV. Its luminescence isn't settled, since with the atoms held the charge of +1 didn't stay on the defect, so these numbers are only for information. The atoms then move, by 20.9 amu^½ Å in mass-weighted distance, and give 0.82 eV to phonons, so the emission peaks at 0.78 eV. Of that relaxation, 0.15 eV is the correction for the cell's size, mostly for the ions' polarisation beyond it. The motion and its forces are only those within the cell. By the forces that set off that motion, the phonons' mean energy is 35 meV, and so the Huang–Rhys factor is 23. That makes the band 0.40 eV wide at half its height in the cold, and 0.52 eV at 300 K. The two states' parabolas cross 0.18 eV up, which is the classical barrier to capture without light. Any error in HSE06's gap passes into these energies. This capture is at the level (+2/+1), 1.50 eV above the valence-band top and 1.61 eV below the conduction-band bottom. That isn't among the levels above, since the state at a charge of +1 misses being stable by 0.09 eV where it comes nearest. In that state, with one unpaired electron and 67% of the atoms' spin on one O, it has 6 O at 2.13 to 2.50 Å, where V had 5 O at 1.57 to 1.88 Å, and lies 1.0 Å off the site, and one O atom has moved 1.0 Å off its site, and two O have formed a bond of 1.37 Å.", "The closed shell at a charge of 0 came out unstable beside a stable open one, from whose structure it wasn't started. So a lower form or spin of it may have been missed, and its energy and levels aren't settled. That charge may be the lowest in mid-gap, so the energy there isn't settled.", "These numbers aren't settled, and are only for information. The charges that came out stable are +2, −1 and −2. With the Fermi level at the valence-band top, the formation energy came out at 6.72 eV at a charge of 0.", "At a charge of +2 it has moved so far that it is really an interstitial beside a vacancy. This Nd has no valence electron left to give once the defect's charge is −2, so at +2 the further holes are on the host's atoms. Only the nearest neighbours are listed, so longer bonds may be left out. In such a compound of V, HSE06's gap may be too wide as well as too narrow, and the levels' depths err with it. The edges' error also passes into the formation energies of charged states, and of those with a shallow or localised carrier.", "At one or more charges, the potentials at the distant atoms, on which the correction for the supercell's size is aligned, disagree among themselves. So that correction is unusually uncertain there, and the values that it's likeliest to spoil aren't given.", "The remaining notes are on the crystal's structure and ground state.", "The crystal lies 21 meV per atom above another structure of this formula, one from the Materials Project in space group P4/n too but with its atoms arranged differently."]}, "run_times": {"this_property": ["Our DFT code, r²SCAN single point, 2 runs (14 atoms): 7 s (54 k-points) and 11 s (216 k-points) on 4 vCPUs (AMD EPYC).", "Our DFT code, r²SCAN single point with band energies, 3 runs (14 atoms): from 6 s (54 k-points, bands at 6 k-points) to 12 s (54 k-points, bands at 67 k-points) on 4 vCPUs (AMD EPYC), summing to 28 s.", "Our DFT code, HSE06 single point with band energies (14 atoms, 54 k-points, bands at 1 k-point): 34 s on 16 vCPUs (AMD EPYC).", "Our DFT code, r²SCAN DFPT Γ-point phonons, permittivity and Born charges with their ground state (14 atoms, 90 k-points, further k-points of its own for the field's response): 34 s on 16 vCPUs (AMD EPYC).", "pydefect, finite-size charge corrections, 20 runs: 2 to 3 s each on 4 vCPUs (Intel Xeon), summing to 44 s.", "Our DFT code, r²SCAN+rVV10 single point, 5 runs (84 atoms, 1 k-point): from 29 s to 85 s (spin-polarised, charged cell) on 16 vCPUs (Intel Xeon), summing to 3.9 min.", "Our DFT code, r²SCAN+rVV10 single point (84 atoms, 1 k-point): 37 s on 4 vCPUs (Intel Xeon).", "Our DFT code, r²SCAN+rVV10 single point with band energies (14 atoms, 128 k-points, bands at 4 k-points): 11 s on 4 vCPUs (Intel Xeon).", "Its runs, timed or not, include those on the perfect crystal, and any on an element, but not those behind its hull of competing phases."]}}